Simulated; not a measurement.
{"formula": "Ba2YbTaO6", "space_group": "R-3", "property": "magnetic ground state among collinear orders", "method": {"name": "r²SCAN", "program": "dft", "known_error": "On compounds of Ce, Yb and the actinides in our tests, it told rightly whether a magnet has a net moment or is an antiferromagnet in 29 of 41, and gave moments to 30 of 43 that have no magnetic order. Its competing phases and elements may have used any of our builds. Put on one zero, their energies agreed within 0.13 meV per atom in nine of ten, but about one magnetic run in fifty ended in another state."}, "notes": ["The moments are spins alone, and a site's is that within a sphere whose radius is about 0.4 of its atom's shortest bond.", "r²SCAN binds trivalent Yb too weakly, by about 0.6 eV for each Yb atom beyond its usual error, and divalent YbCl₂ by 0.4, in our tests against measurement. It also puts Yb's filled 4f levels too high, which narrows the gap of a compound of divalent Yb or closes it.", "Beside the open 4f shell of trivalent Ce, Eu or Yb, the gap in r²SCAN usually opens at the 4f levels, and was 4 to 8 times too narrow in our tests on five oxides.", "With spin–orbit coupling a gap in r²SCAN is usually too narrow, so it needn't be nearer the real one than the gap without."], "caution": "Some of these results are doubtful; see the notes after them.", "structure": {"cell": {"a": 5.946, "c": 14.504}, "sites": [["Ba", "6c", 0, 0, 0.2503], ["Yb", "3a", 0, 0, 0], ["Ta", "3b", 0, 0, 0.5], ["O", "18f", 0.0176, 0.4929, 0.2461]], "relaxed_in": "r²SCAN", "starting_structure": "a guess, made by putting other elements into another crystal's structure, and relaxing or resizing it with learned potentials"}, "values": {"magnetic_order": "ferromagnetic", "kind_of_order_is_decided_in_this_method": false, "net_moment_μB_per_formula_unit": 1.0, "magnetisation_T": 0.079, "site_moments_μB": {"Yb": 0.94}, "with_spin_orbit": {"sizes_of_spin_moments_μB": {"Yb": 0.86}, "net_spin_moment_μB_per_formula_unit": 0.91}, "without_it_on_the_same_k_points": {"sizes_of_spin_moments_μB": {"Yb": 0.94}, "net_spin_moment_μB_per_formula_unit": 1.0}, "list_of_orders_from_another_structure_or_filling": [{"order": "spins opposed in half of the Yb–Yb pairs at 5.93 Å and half at 5.96 Å", "energy_meV_per_magnetic_atom": -111}, {"order": "spins opposed in half of the Yb–Yb pairs at 5.93 Å and all at 5.96 Å", "energy_meV_per_magnetic_atom": -0.1}, {"order": "parallel spins", "energy_meV_per_magnetic_atom": 0}, {"order": "spins opposed in all of the Yb–Yb pairs at 5.93 Å and none at 5.96 Å", "energy_meV_per_magnetic_atom": 0.3}]}, "ground_state": {"method": "r²SCAN", "program": "dft", "energy_above_hull_meV_per_atom": 0}, "notes_on_the_results": {"notes": ["The values with spin–orbit coupling rest on a further run, with no atom moved and the spins started at 55° to c. All the others leave it out.", "By their coarse meshes of k-points, the list's energies can be several meV off.", "The crystal's relaxation began in space group I4/m with 10 atoms in the primitive cell, and didn't keep that symmetry.", "The magnetic order is undecided, since the lowest states are too close to rank with confidence. One of them has opposed spins and no net moment, and the values are for another.", "This is the lowest state found from five collinear starts. The list's distances and energies, per Yb, are from rougher runs with fewer k-points, on the structure to which parallel spins first relaxed. With the two compared states relaxed and with the full k-points, the best other state lies within 0.1 meV per Yb of it. The gap depends on the order: in r²SCAN and on the same k-points, another state, with opposed spins and no net moment, has a gap that is 0.11 eV wider. The list leaves out the state without moments, which lies at +585.", "Parallel spins gain 122 meV per Yb by a distortion that changes the crystal's symmetry, to which an opposed order led, and the comparison allows for that. Much of that gain may come from another filling of the f orbitals, and not from the atoms' moves.", "The starting and relaxed structures are both distorted forms of one more symmetric crystal, but about different axes of it. The given structure, and any values by direction, are those of one domain of that distortion. A mixture of domains, or warmth, could average the distortion out.", "The list is from before parallel spins gained 122 meV per Yb, so its differences hold much of that gain, and aren't couplings of the spins."]}}